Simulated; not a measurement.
{"formula": "CsScP2Se2S5", "space_group": "C2", "property": "Bader charges", "method": {"name": "r²SCAN+rVV10, with Bader's analysis of the density", "program": "our DFT code", "known_error": "In our tests on over 100 crystals, our DFT code's and VASP's mean charges of an element differed by 0.01 e in the median, and by about 0.3 e at most, in perchlorates, where our DFT code's match a calculation with all the electrons."}, "notes": ["Sites are numbered by element in the order of the structure's list, and are given only where an element's atoms differ by 0.05 e or more.", "A Bader charge is not an oxidation state: in a salt it's usually smaller, and in an alloy it also counts how the atoms share the space.", "Our own script averages the atoms' charges, and gives any maximum of the density on a bond between two like atoms of a non-metal or metalloid to those atoms.", "The remaining notes are on the crystal's structure and ground state.", "The gap in r²SCAN+rVV10 is typically 20 to 30% too narrow, by our tests."], "structure": {"cell": {"a": 8.818, "b": 10.096, "c": 6.654, "beta": 97.16}, "sites": [["Cs", "2a", 0, 0, 0], ["Sc", "2b", 0, 0.6124, 0.5], ["P", "4c", 0.1932, 0.2518, 0.5869], ["Se", "4c", 0.1203, 0.4193, 0.7561], ["S", "2b", 0, 0.1243, 0.5], ["S", "4c", 0.1723, 0.6344, 0.2179], ["S", "4c", 0.2005, 0.7829, 0.6602]], "relaxed_in": "r²SCAN+rVV10", "starting_structure": "a calculated one from the Open Quantum Materials Database"}, "values": {"mean_charges_e": {"Cs": 0.85, "Sc": 1.84, "P": 1.3, "Se": -0.57, "S": -0.83}, "charges_of_unlike_sites_e": {"S1": -0.61, "S2": -0.88, "S3": -0.89}, "mean_basin_volumes_Å3": {"Cs": 38.2, "Sc": 10.5, "P": 11.5, "Se": 34.5, "S": 30.6}}, "ground_state": {"method": "r²SCAN+rVV10", "program": "our DFT code", "energy_above_hull_meV_per_atom": 6, "magnetic_order": "none"}, "run_times": {"this_property": ["Our DFT code, r²SCAN+rVV10 single point with Bader charges (11 atoms, 144 k-points): 18 s on 16 vCPUs (Intel Xeon)."]}}